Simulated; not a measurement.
{"title": "the first reaction of F₂ near the Si–Si back bond of (*Ge)(*Si)(*SiH)SiH, on Si(100)-(2×1), with one H on each dimer atom", "sort": "an etchant's first reaction at a bond", "process": "chemical etching, by neutral molecules or atoms in a vacuum, with no ions, light or solvent", "equation": "the surface + F₂(g) → F (on a further Si46 and a further Si54) + F (on its neighbour Si41), with the surface's Si46–Si54 parted", "notation": "A star marks an atom that is bound to the rest of the solid, a dot a dangling bond, and (g) one molecule or atom in the gas.", "surface": "Si(100)-(2×1), with one H on each dimer atom. Ge took the place of one of the Si atoms that bind the reacting atom to the solid.", "molecules": ["F₂, fluorine"], "method": {"slab": "The slab was cut from the bulk crystal, with 7 atomic layers and an H-capped back. The lowest 2 layers and their H are held. For this record DFT relaxed all but the 32 held atoms of the slab's 80 (GeSi₅₅H₂₄), in a periodic cell of 10.87 by 10.87 Å at 90° (1.18 nm²) that is 25 Å high.", "dft": "Plane-wave PAW DFT, with a cutoff of 570 eV (around which the plane waves fade out), a 2×2 mesh of k-points shifted from Γ by 0.5 and 0.5 of a step, Gaussian smearing of 0.01 eV and a dipole correction. Each gas is one molecule in a box, at the same cutoff. Structures were converged on r²SCAN+rVV10's own forces, to 0.03 eV/Å unless a doubt says otherwise, by our optimiser, in which a learned potential only chooses the next point. Each energy is then a single point with a search for lower electronic states, magnetic ones included. The values in HSE06-D3(BJ), rev-vdW-DF2, RPBE and ωB97M-V are such single points on r²SCAN+rVV10's structures, and not those methods' own minima or saddles. RPBE has no dispersion term, so can put a state that dispersion binds, as it does a large adsorbed molecule, far too high.", "search": "Paths were searched with the potential PET-MAD (PET-MAD-S 1.6, learned from r²SCAN without spin), with D3(BJ) added. From 3 choices of reacting atoms it relaxed 80 poses with the bonds half made, tried to climb from 16 of them to saddles, and drove the bonds from 10 other starts, and found 10 paths, repeats included. The choices were of these sorts: end on; side on. One of the lowest paths was then tried in DFT. A lower path, or another reaction altogether, may exist. Any barrier between the gas and the path's start wasn't searched for in DFT. Beside those counts, a second search from 40 new starts, with another learned potential, offered DFT no further path. Paths that begin after some other reaction were refused.", "zero_point_terms": "They are harmonic, from the vibrations of 14 atoms at and around the reacting bonds, with all the others held."}, "known_errors": ["Where 17 saddles from the same search were set against experiments, mostly for small molecules on silicon and metals, r²SCAN+rVV10's energy from the gas was off by 0.38 eV on average (70% of their mean size), and too low in 16. Against seven measured activation energies of eliminations from silanes, halodisilanes and germanes in the gas, r²SCAN+rVV10 with zero-point terms was off by 0.18 eV on average (8%), and missed our mark on the changes between like reactions (0.28 eV off, or about 100% of their mean size). On those molecules ωB97M-V (7%) and CCSD(T) (5%) met our marks. The highest step of one atom's removal didn't predict the measured activation energies of eight whole etches of Si and SiO₂, and missed our mark. Three of those, all by halogens or their atoms, had a stage for which no path to a stable product was found, and the other five were off by 0.8 eV on average (about 80%).", "In a random 44 steps with a whole barrier, a harder search from another seed moved that by a mean 0.04 eV (3%), and lowered no highest saddle by over 0.05 eV, but in two it found only a barrier 0.3 or 0.5 eV (5 or 48%) higher. Of eight with a partial or stray path, it lowered one by 1.05 eV (75% of those barriers' mean). Of 11 with no barrier, it gave a saddle in one. ", "Energies are electronic ones, extrapolated to no smearing, with no zero-point, thermal or entropy terms and no spin–orbit coupling. They hold for this slab and coverage, and the slab's size wasn't varied for this case.", "Only this bond was searched, so the etchant may react more easily at another. "], "doubts": ["This is the flat monohydride, whereas a wafer that was last cleaned in HF is rougher and richer in H.", "Some of these results are doubtful; see the notes after them."], "reacting_bonds": {"mechanism_searched": "A search for the cleavage of just this bond found no path from the whole etchant and surface. So this one asked only for one F–F bond's parting beside it, and the equation tells what followed.", "how_the_search_began": "side on", "bonds_to_break": ["F81–F82"], "pairs_that_the_search_drew_together": ["Si49–F81", "Si41–F82"], "bonds_free_to_break_or_stay": ["Si49–Si41"]}, "outcome": "No barrier was found along this path. DFT followed it downhill to the reacted state. It starts 0.07 eV below the reactants apart, with the gas's nearest atom 2.9 Å from one of the surface's.", "values": [{"quantity": "barrier from the path's start to its end", "definition": "No saddle was found, in r²SCAN+rVV10. The other methods didn't test that.", "eV": {"r²SCAN+rVV10": 0.0}}, {"quantity": "reaction energy", "definition": "The energy of the path's end less that of the reactants apart. It's negative where the step releases energy. The product is the minimum in which this path ends, and may not be the lowest.", "eV": {"r²SCAN+rVV10": -5.6, "HSE06-D3(BJ)": -5.35, "rev-vdW-DF2": -5.39, "RPBE": -4.67, "ωB97M-V": -5.72}, "agreement": "The slab's 4 methods with dispersion agree on the sign, and span 0.37 eV, or 7% of r²SCAN+rVV10's value. RPBE, without dispersion, has the same sign as r²SCAN+rVV10.", "zero_point_term_to_add_eV": {"r²SCAN+rVV10": 0.04}}], "states": {"about": "All of these are r²SCAN+rVV10's, unless a key names another method. An atom's number is its place in the cell, and a bonded neighbour is any atom within about 1.3 times the sum of the covalent radii, which at a saddle can be a mere contact. Energies count from the surface before the step, with any arriving gas far away. Stiff vibrations are the harmonic ones above 1300 cm⁻¹, of the atoms around the reacting bonds alone. Bader's charges are left out where their basins were doubtful, and on a slab with covalent bonds between like atoms, where their signs can mislead. Löwdin's are on another scale, and are too positive by the electrons that their orbitals miss, as their mean shows. A slab's gap and edges are those of the whole thin slab at its k-points, surface states and underside included, so they aren't the material's own. Those points omit Γ, so they can overstate even the slab's gap, and serve only to compare states. Where a molecule has no bound empty level, its LUMO is a state of its box. The dipole is the whole cell's, and is positive where its positive end is on top.", "in_order": [{"state": "the surface before the step", "is": "a minimum", "lengths_Å": {"Si49–Si41": 2.35}, "stiff_vibrations_per_cm": [2155, 2158, 2163], "bonded_neighbours_Å": {"Si41": "Si37 2.35, Si49 2.35, Si50 2.35, Si34 2.38", "Si49": "H73 1.49, Si41 2.35, Si52 2.41, Ge48 2.39"}, "loewdin_charges_e": {"Si41": 0.01, "Si49": 0.18, "mean of all atoms": 0.04}, "gap_eV": {"r²SCAN+rVV10": 1.68, "HSE06-D3(BJ)": 2.11}, "band_edges_from_the_vacuum_eV": {"r²SCAN+rVV10": {"highest_filled": -5.23, "lowest_empty": -3.54}, "HSE06-D3(BJ)": {"highest_filled": -5.47, "lowest_empty": -3.36}}, "dipole_e_Å": 0.04}, {"state": "the arriving gas", "is": "a molecule of F₂", "lengths_Å": {"F81–F82": 1.4}, "bonded_neighbours_Å": {"F81": "F82 1.40", "F82": "F81 1.40"}, "loewdin_charges_e": {"F81": 0.02, "F82": 0.02, "mean of all atoms": 0.02}, "homo_lumo_gap_eV": {"r²SCAN+rVV10": 4.73, "HSE06-D3(BJ)": 7.19}}, {"state": "the path's start", "is": "no minimum, but the point from which DFT's free relaxation began, as the potential's search placed it", "energy_eV": -0.07, "lengths_Å": {"F81–F82": 1.4, "Si49–F81": 4.24, "Si41–F82": 5.25, "Si49–Si41": 2.35}}, {"state": "the path's end", "is": "a minimum", "energy_eV": -5.6, "lengths_Å": {"F81–F82": 2.68, "Si49–F81": 4.84, "Si41–F82": 1.7, "Si49–Si41": 2.35}, "stiff_vibrations_per_cm": [2142, 2145, 2157], "bonded_neighbours_Å": {"Si41": "F82 1.70, Si50 2.35, Si49 2.35, Si34 2.40, Si37 2.63", "Si49": "H73 1.50, Si41 2.35, Si52 2.39, Ge48 2.39", "F81": "Si54 1.74, Si46 1.84", "F82": "Si41 1.70"}, "loewdin_charges_e": {"Si41": 0.53, "Si49": 0.16, "F81": -0.39, "F82": -0.54, "mean of all atoms": 0.04}, "gap_eV": {"r²SCAN+rVV10": 1.28, "HSE06-D3(BJ)": 1.7}, "dipole_e_Å": 0.02, "other_bonds_since_the_reactants": "Si46–F81 and Si54–F81 formed, and Si46–Si54 parted"}]}, "structures": {"about": "Positions in Å of the reacting groups and the atoms that hold them, with the vacuum along +z. The minima and saddles are r²SCAN+rVV10's. The slab is periodic in its plane, so two bonded atoms may be printed a cell apart.", "the path's start": "Si34 2.72 8.15 12.49; Si37 5.44 5.43 12.24; Si41 4.16 6.72 13.73; Si46 1.29 9.58 13.73; Ge48 1.43 4.01 13.75; Si49 3.26 4.94 14.98; Si50 5.95 7.65 14.95; Si52 4.94 3.22 14.95; Si54 -0.50 8.66 14.95; H73 2.89 5.31 16.37; F81 2.03 7.43 18.17; F82 3.09 6.83 18.87", "the path's end": "Si34 2.80 8.11 12.45; Si37 5.28 5.57 12.39; Si41 3.94 6.93 14.20; Si46 1.53 9.76 13.53; Ge48 1.46 4.01 13.76; Si49 3.27 4.86 15.07; Si50 6.02 7.65 15.03; Si52 5.00 3.22 14.95; Si54 -1.00 8.49 15.20; H73 2.81 4.98 16.49; F81 0.66 8.93 14.92; F82 3.08 7.84 15.35"}, "notes_on_the_results": {"doubts": ["By the path's end, Si46–Si54 parted too. The search didn't ask for that, and the energies include it."]}, "run_times": ["r²SCAN+rVV10 relaxation, with the learned potential PET-MAD choosing the steps, 5 runs (80 to 82 atoms): 38 to 84 s each on 16 vCPUs (AMD EPYC, AMD EPYC 9755, Intel Xeon).", "r²SCAN+rVV10 single point, with a search for lower electronic states, 7 runs (80 to 82 atoms): 63 to 363 s each on 16 vCPUs (AMD EPYC, Intel Xeon).", "search for the step's paths with the learned potential PET-MAD and D3(BJ), 2 runs (82 atoms): 426 to 4,083 s each on 16 vCPUs (AMD EPYC).", "starts for a second search with the learned potential PET-MAD and D3(BJ), 2 runs (82 atoms): 224 to 271 s each on 8 vCPUs (AMD EPYC).", "searches for saddles and their ends with a learned potential, and not DFT, 2 runs (82 atoms): 155 to 164 s each on one shared H100.", "search for the lowest product with the learned potential PET-MAD and D3(BJ) (82 atoms): 273 s on 16 vCPUs (AMD EPYC).", "r²SCAN+rVV10 relaxation of a molecule in the DFT code, with the learned potential PET-MAD choosing the steps (2 atoms): 16 s on 8 vCPUs (AMD EPYC).", "r²SCAN+rVV10 single point of a molecule in the DFT code, with a search for lower electronic states (2 atoms): 18 s on 8 vCPUs (AMD EPYC).", "rev-vdW-DF2 single point of a molecule in the DFT code, with a search for lower electronic states (2 atoms): 8 s on 8 vCPUs (AMD EPYC).", "RPBE single point of a molecule in the DFT code, with a search for lower electronic states (2 atoms): 5 s on 8 vCPUs (AMD EPYC).", "HSE06-D3(BJ) single point of a molecule in the DFT code, with a search for lower electronic states (2 atoms): 14 s on 8 vCPUs (AMD EPYC).", "ωB97M-V single point of a molecule in the DFT code, with a search for lower electronic states (2 atoms): 33 s on 8 vCPUs (AMD EPYC).", "rev-vdW-DF2 single point, with a search for lower electronic states, 4 runs (80 to 82 atoms): 36 to 85 s each on 16 vCPUs (AMD EPYC, Intel Xeon).", "RPBE single point, with a search for lower electronic states, 4 runs (80 to 82 atoms): 32 to 88 s each on 16 vCPUs (AMD EPYC, Intel Xeon).", "HSE06-D3(BJ) single point, with a search for lower electronic states, 3 runs (80 to 82 atoms): 535 to 830 s each on 16 vCPUs (Intel Xeon).", "ωB97M-V single point, with a search for lower electronic states, 3 runs (80 to 82 atoms): 1,129 to 1,794 s each on 16 vCPUs (AMD EPYC, Intel Xeon).", "r²SCAN+rVV10 force constants by finite differences in the DFT code, 4 runs (80 to 82 atoms): 923 to 1,102 s each on 16 vCPUs (AMD EPYC 9755).", "r²SCAN+rVV10 force constants by finite differences in the DFT code (2 atoms): 20 s on 8 vCPUs (AMD EPYC).", "r²SCAN+rVV10 search for saddles and their ends in the DFT code, with the learned potential PET-MAD choosing the steps (82 atoms): 395 s on 16 vCPUs (Intel Xeon).", "HSE06-D3(BJ) single point, with a search for lower electronic states (80 atoms): 13 s on one H200.", "ωB97M-V single point, with a search for lower electronic states (80 atoms): 38 s on one H200.", "search for open lines to the bond with the learned potential PET-MAD and D3(BJ) (82 atoms): 469 s on 16 vCPUs (AMD EPYC).", "search for an intact product with the learned potential PET-MAD and D3(BJ) (82 atoms): 299 s on 16 vCPUs (AMD EPYC)."]}